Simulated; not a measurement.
{"formula": "Tl2CuCoO4", "space_group": "Fddd", "property": "magnetic ground state among collinear orders", "method": {"name": "r²SCAN+U+rVV10 (U = 3 eV on Cu and 2.3 eV on Co)", "program": "dft", "known_error": "On oxides and halides with a U in our tests, it told rightly whether a magnet has a net moment or is an antiferromagnet in 158 of 184, missed measured ordered moments by 0.3 μB on average, and gave an order to 10 of 11 that really have none. Its competing phases and elements may have used any of our builds. Put on one zero, their energies agreed within 0.13 meV per atom in nine of ten, but about one magnetic run in fifty ended in another state."}, "notes": ["The moments are spins alone, and a site's is that within a sphere whose radius is about 0.4 of its atom's shortest bond.", "The values with spin–orbit coupling rest on a further run, with no atom moved and the spins started along c. All the others leave it out.", "In our tests on oxides, the gap in r²SCAN with a U missed measured ones by 0.5 eV on average, and was about as often too wide as too narrow."], "caution": "Some of these results are doubtful; see the notes after them.", "structure": {"origin_choice": 2, "cell": {"a": 5.359, "b": 11.676, "c": 19.644}, "sites": [["Tl", "16g", 0.125, 0.125, 0.2935], ["Cu", "8a", 0.125, 0.125, 0.125], ["Co", "8b", 0.125, 0.125, 0.625], ["O", "32h", 0.1243, 0.2697, 0.8704]], "relaxed_in": "r²SCAN+U+rVV10 (U = 3 eV on Cu and 2.3 eV on Co)", "starting_structure": "a calculated one from the Alexandria database"}, "values": {"magnetic_order": "antiferromagnetic", "kind_of_order_is_decided_in_this_method": true, "net_moment_μB_per_formula_unit": 0.0, "site_moments_μB": {"Co": [1.7, -1.7]}, "with_spin_orbit": {"sizes_of_spin_moments_μB": {"Co": 1.7}}, "without_it_on_the_same_k_points": {"sizes_of_spin_moments_μB": {"Co": 1.7}}, "list_of_orders": [{"order": "the ground state's order (spins opposed in all of the Co–Co pairs at 5.36 Å, 1/4 at 5.87 Å and half at 6.42 Å)", "energy_meV_per_magnetic_atom": -1.2}, {"order": "spins opposed in all of the Co–Co pairs at 5.36 Å, 3/4 at 5.87 Å and half at 6.42 Å", "energy_meV_per_magnetic_atom": -0.9}, {"order": "spins opposed in none of the Co–Co pairs at 5.36 Å, half at 5.87 Å and all at 6.42 Å", "energy_meV_per_magnetic_atom": -0.2}, {"order": "spins opposed in none of the Co–Co pairs at 5.36 Å, half at 5.87 Å and none at 6.42 Å", "energy_meV_per_magnetic_atom": 0.0}, {"order": "parallel spins", "energy_meV_per_magnetic_atom": 0}]}, "ground_state": {"method": "r²SCAN+U+rVV10", "program": "dft", "energy_above_hull_meV_per_atom": 242}, "notes_on_the_results": {"notes": ["By their coarse meshes of k-points, the list's energies can be several meV off.", "Spins are opposed in all of the Co–Co pairs at 5.36 Å and in 1/4 at 5.87 Å. The spins form (111) layers 1.2 to 3.5 Å apart, two up and two down.", "This is the lowest state found from 12 collinear starts. The list's distances and energies, per Co, are from rougher runs with fewer k-points, on the structure relaxed from parallel spins. With the full k-points, and relaxed only where that promised a gain, this state lies 1.2 meV per Co below parallel spins. Relaxing this order promised next to no gain, so its structure is the one to which the parallel start relaxed. The list leaves out further states, from 0.0 up.", "The electrons with a U may settle in several states, and this is the lowest that a search found in this cell. A run that starts from free atoms' orbitals, with high parallel spins, ends instead in a metal with moments of 2.5 μB. That lies 94 meV per atom above the lowest state that a search of the orbitals finds, with both on a starting guess that a learned potential had relaxed and DFT hadn't."]}}